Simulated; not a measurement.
{"formula": "Li2In2SiSe6", "space_group": "Cc", "property": "relaxed structure and ground state", "method": {"name": "vdW-DF-cx", "program": "VASP 6.6.1", "in_general": "The crystal is relaxed with density functional theory in VASP, a plane-wave PAW code, using vdW-DF-cx, a nonlocal van der Waals functional, with spin. DFT starts from a learned potential's guess (PET-MAD or PET-OMat) where that lies near the starting structure, and from the starting structure too where the guess goes far. A few collinear magnetic orders are tried wherever a moment survives, and the relaxation keeps the starting symmetry unless such an order lowers it. All this is at 0 K, for perfectly ordered crystals, without zero-point energy, spin–orbit coupling or a Hubbard U. VASP gives the energies, forces and stresses, and our own optimiser moves the atoms and the cell, with the stress corrected for the finite cutoff."}, "structure": {"cell": {"a": 12.641, "b": 7.344, "c": 12.602, "beta": 110.05}, "sites": [["Li", "4a", 0, 0.1016, 0], ["Li", "4a", 0.2134, 0.3106, 0.6687], ["In", "4a", 0.0251, 0.4013, 0.3162], ["In", "4a", 0.3447, 0.0681, 0.0132], ["Si", "4a", 0.2776, 0.2318, 0.2547], ["Se", "4a", 0.0208, 0.2539, 0.503], ["Se", "4a", 0.1971, 0.2697, 0.0646], ["Se", "4a", 0.2049, 0.0231, 0.8041], ["Se", "4a", 0.2368, 0.4783, 0.3441], ["Se", "4a", 0.3975, 0.2401, 0.6245], ["Se", "4a", 0.4678, 0.25, 0.3008]], "relaxed_in": "vdW-DF-cx", "starting_structure": "a measured one from the Crystallography Open Database", "before_relaxation": {"space_group": "Cc", "cell": {"a": 12.621, "b": 7.379, "c": 12.58, "beta": 109.7}, "sites": [["Li", "4a", 0, 0.099, 0], ["Li", "4a", 0.2094, 0.312, 0.6569], ["In", "4a", 0.0208, 0.4053, 0.3112], ["In", "4a", 0.3433, 0.0672, 0.0079], ["Si", "4a", 0.2745, 0.2318, 0.2524], ["Se", "4a", 0.0157, 0.2563, 0.4948], ["Se", "4a", 0.1995, 0.2632, 0.0634], ["Se", "4a", 0.2034, 0.0186, 0.8032], ["Se", "4a", 0.2287, 0.4793, 0.3331], ["Se", "4a", 0.3962, 0.2323, 0.6213], ["Se", "4a", 0.4631, 0.2473, 0.3029]]}}, "values": {"volume_Å3_per_atom": 24.98, "density_g_per_cm3": 4.51, "formation_energy_eV_per_atom": -0.728, "band_gap_eV": 1.44, "least_direct_gap_eV": 1.44, "magnetic_order": "none"}, "measured": ["Measured at an unlisted temperature: a = 12.621 Å, b = 7.379 Å, c = 12.580 Å and β = 109.70° (Yin et al., Inorganic Chemistry, 2012; COD 4329225). The relaxed volume is 0.4% smaller. In the measured cell, the relaxed fractional coordinates put every atom within 0.10 Å of its measured place."], "notes_on_the_results": {"notes": ["Relaxed Li₂In₂SiSe₆: space group Cc, 22 atoms in the primitive cell, 24.98 Å³ per atom, 4.51 g/cm³", "Neighbours: Li1 has 5 Se (4 at 2.62 to 2.65 and 1 at 3.29 Å) [1 more Se at 3.93 Å]. Li2 has 5 Se (4 at 2.62 to 2.74 and 1 at 3.33 Å). In1 and In2 have 4 Se at 2.61 to 2.65 Å [InSe₄, with angles of 92 to 119°]. Si has 4 Se (1 at 2.26 and 3 at 2.28 Å) [SiSe₄ tetrahedron, angles 103 to 118°]. Se1 and Se5 have 2 In at 2.61 to 2.63 Å and 2 Li at 2.62 to 2.64 Å. Se2 and Se4 have 1 Si at 2.28 Å, 1 In at 2.63 to 2.64 Å and 2 Li (1 at 2.63 to 2.65 and 1 at 3.29 to 3.33 Å). Se3 and Se6 have 1 Si at 2.26 to 2.28 Å, 1 In at 2.64 to 2.65 Å and 1 Li at 2.64 to 2.74 Å. The shortest Li–Si distance is 3.54 Å, In–Si 3.63 Å, In–In 3.91 Å and Li–In 3.98 Å.", "DFT ends in this structure both from the starting structure and from a learned potential's guess.", "Formation energy: −0.728 eV per atom, from bcc Li (space group Im-3m), tetragonal In (space group I4/mmm), Si (space group Fd-3m) and trigonal Se (space group P3_121).", "Magnetism: no moments survive from a start with parallel spins.", "Band gap (vdW-DF-cx): 1.44 eV, direct, at Γ."]}, "run_times": {"this_calculation": ["The learned potential PET-MAD, first guess at the structure, which DFT may not use (22 atoms): 19 s on 4 vCPUs (AMD EPYC).", "VASP, vdW-DF-cx single point, 3 runs (22 atoms): from 1.9 min (15 k-points, spin-polarised, light settings) to 2.8 min (32 k-points) on 32 vCPUs, summing to 6.7 min.", "The learned potential PET-OMat, finite-difference Hessian to precondition DFT's relaxation, 2 runs (22 atoms): 16 to 17 s each on 4 vCPUs (AMD EPYC).", "VASP, vdW-DF-cx relaxation, 2 runs (22 atoms): 4.0 min (9 k-points, 5 steps) and 4.5 min (15 k-points, 4 steps) on 32 vCPUs.", "VASP, vdW-DF-cx single point with band energies (22 atoms, 24 k-points, bands at 59 k-points): 6.2 min on 32 vCPUs (AMD EPYC).", "Together these used 11 vCPU-hours."]}}